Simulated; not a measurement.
{"formula": "Ca4Fe9O17", "space_group": "P1", "property": "band gap and magnetic moments under pressure", "method": {"name": "r²SCAN+U (U = 2.5 eV on Fe), from cells of slightly less and more volume with the shape and atoms relaxed, at 0 K", "program": "dft", "known_error": "In our tests of r²SCAN on nine mostly stiff crystals without moments, the gap's dE/d ln V was on average 1.0 eV from the measured one and its dE/dP 7 meV per GPa, though a soft crystal's error per GPa can be many times that, and those tests say nothing of a magnet's slopes."}, "notes": ["The remaining notes are on the crystal's structure and ground state.", "In our tests on oxides, the gap in r²SCAN with a U missed measured ones by 0.5 eV on average, and was about as often too wide as too narrow.", "r²SCAN+U can choose the wrong magnetic order, or give one to a crystal that really has none.", "With a U, an order of the d orbitals can distort a crystal far more than it really does."], "caution": "The crystal's structure or ground state is in some doubt; see the notes after the results.", "structure": {"cell": {"a": 6.036, "b": 6.038, "c": 11.392, "alpha": 82.4, "beta": 89.9, "gamma": 60.07}, "sites": [["Ca", "1a", 0, 0, 0], ["Ca", "1a", 0.0794, 0.8406, 0.4937], ["Ca", "1a", 0.3329, 0.331, 0.0071], ["Ca", "1a", 0.7455, 0.5092, 0.4846], ["Fe", "1a", 0.0385, 0.2578, 0.2459], ["Fe", "1a", 0.2862, 0.9203, 0.7462], ["Fe", "1a", 0.2927, 0.4219, 0.7382], ["Fe", "1a", 0.3723, 0.5841, 0.2467], ["Fe", "1a", 0.4103, 0.179, 0.4743], ["Fe", "1a", 0.6654, 0.6634, 0.0179], ["Fe", "1a", 0.7038, 0.9209, 0.2451], ["Fe", "1a", 0.791, 0.92, 0.7468], ["Fe", "1a", 0.7944, 0.4182, 0.7546], ["O", "1a", 0.0118, 0.9491, 0.2449], ["O", "1a", 0.1153, 0.186, 0.4231], ["O", "1a", 0.1334, 0.7206, 0.8405], ["O", "1a", 0.1475, 0.2138, 0.8414], ["O", "1a", 0.3681, 0.2342, 0.2232], ["O", "1a", 0.3803, 0.6508, 0.0716], ["O", "1a", 0.3917, 0.4931, 0.4217], ["O", "1a", 0.4425, 0.1172, 0.6479], ["O", "1a", 0.4417, 0.6257, 0.6518], ["O", "1a", 0.6364, 0.2287, 0.841], ["O", "1a", 0.6376, 0.7239, 0.8447], ["O", "1a", 0.6866, 0.9316, 0.069], ["O", "1a", 0.7005, 0.9065, 0.4246], ["O", "1a", 0.7276, 0.5809, 0.2706], ["O", "1a", 0.9342, 0.1198, 0.6529], ["O", "1a", 0.9456, 0.6111, 0.6527], ["O", "1a", 0.9621, 0.3521, 0.0687]], "relaxed_in": "r²SCAN+U (U = 2.5 eV on Fe)", "starting_structure": "a calculated one from the Materials Project"}, "values": {"gap_slope_with_pressure_meV_per_GPa": -45.1, "gap_slope_with_log_volume_eV": 6.56, "least_direct_gap_slope_with_log_volume_eV": 5.82, "log_moment_slope_with_log_volume": 0.08, "hydrostatic_bulk_modulus_GPa": 145}, "ground_state": {"method": "r²SCAN+U", "program": "dft", "energy_above_hull_meV_per_atom": 13, "band_gap_eV": 0.34, "magnetic_order": "antiferromagnetic", "kind_of_order_is_decided_in_this_method": false}, "notes_on_the_results": {"notes": ["With 1% less and more volume (steps of 0.01 in ln V), and the shape and atoms relaxed, in the same magnetic order, the pressure changes by +1.49 and −1.42 GPa, which is a bulk modulus of 145 GPa. Each 1% of volume changes a by 0.32%, b by 0.32% and c by 0.36%, and the angles too.", "The r²SCAN+U gap changes by −65 meV when squeezed and by +66 meV when stretched, so dE/d ln V is 6.56 eV and dE/dP is −45.1 meV per GPa.", "The least direct gap changes by −58 meV when squeezed and by +59 meV when stretched, so its dE/d ln V is 5.82 eV and its dE/dP is −40.0 meV per GPa.", "The integral of the spin density's size, which is 1.34 μB per atom, changes by −0.08% when squeezed and by +0.08% when stretched, so d ln m/d ln V is 0.08.", "The remaining notes are on the crystal's structure and ground state.", "The crystal's relaxation began in space group C2 with 30 atoms in the primitive cell, and didn't keep that symmetry.", "The magnetic order is undecided, since the lowest states are too close to rank with confidence."]}, "run_times": {"this_property": ["r²SCAN+U relaxation in a fixed cell, 9 runs (60 atoms, 54 k-points, spin-polarised): from 5.1 min (2 steps) to 16 min (7 steps) on 16 vCPUs (AMD EPYC), summing to 99 min.", "r²SCAN+U single point with band energies, 3 runs (60 atoms, 54 k-points, bands at 50 k-points, spin-polarised): 4.6 to 6.3 min each on 16 vCPUs (AMD EPYC), summing to 17 min.", "Together these used 31 vCPU-hours."]}}